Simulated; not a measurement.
{"formula": "YScW2N6", "space_group": "C2/c", "property": "infrared spectrum", "method": {"name": "r²SCAN, from the harmonic vibrations at Γ and the Born charges", "program": "dft", "known_error": "In our tests of r²SCAN on 200 measured infrared and Raman lines of 41 crystals, half of the frequencies were within 1.6% and nine in ten within 7%, soft ones worst, but no intensity was compared with a measurement."}, "notes": ["By symmetry, the optical modes are 14Ag + 16Bg, seen in Raman spectra alone; and 13Au + 14Bu, seen in infrared spectra alone.", "Only a few kinds of bond are examined in naming a mode's motion, so it may also stretch others.", "The lines are at their harmonic, transverse frequencies. Stability away from Γ wasn't calculated. Intensities are areas, averaged over directions and for a mole of the formula as it's written. A relative one has the largest as 100, and is null where symmetry forbids the line. Brackets give the direction of the field that is absorbed. Only the main shares of the kinetic energy are given.", "The values leave out spin–orbit coupling.", "The remaining notes are on the crystal's structure and ground state.", "The gap in r²SCAN is typically 20 to 30% too narrow, by our tests."], "caution": "Some of these results are doubtful; see the notes after them.", "structure": {"cell": {"a": 11.277, "b": 9.448, "c": 6.204, "beta": 114.81}, "sites": [["Y", "4e", 0, 0.0959, 0.25], ["Sc", "4e", 0, 0.7289, 0.25], ["W", "8f", 0.2064, 0.4146, 0.187], ["N", "8f", 0.1131, 0.1084, 0.6708], ["N", "8f", 0.1223, 0.2504, 0.1483], ["N", "8f", 0.145, 0.462, 0.8657]], "relaxed_in": "r²SCAN", "starting_structure": "a calculated one from the Alexandria database"}, "values": {"infrared_active_lines": 27, "strongest_line_cm-1": 730, "its_intensity_km_per_mol": 5224, "total_intensity_km_per_mol": 18634, "highest_polar_longitudinal_frequency_cm-1": 1054, "lines": [{"frequency_cm-1": 65, "symmetry": "Ag", "relative_intensity": null, "raman_active": true, "kinetic_energy": "W 80%, N 16%"}, {"frequency_cm-1": 70, "symmetry": "Bg", "relative_intensity": null, "raman_active": true, "kinetic_energy": "W 78%"}, {"frequency_cm-1": 103, "symmetry": "Bg", "relative_intensity": null, "raman_active": true, "kinetic_energy": "W 38%, Y 30%, N 23%"}, {"frequency_cm-1": 116, "symmetry": "Ag", "relative_intensity": null, "raman_active": true, "kinetic_energy": "W 79%"}, {"frequency_cm-1": 120, "symmetry": "Bu (⊥ b)", "relative_intensity": 0, "raman_active": false, "kinetic_energy": "W 42%, Y 27%, N 20%"}, {"frequency_cm-1": 129, "symmetry": "Au (∥ b)", "relative_intensity": 2, "raman_active": false, "kinetic_energy": "W 46%, Y 35%, N 18%"}, {"frequency_cm-1": 145, "symmetry": "Bu (⊥ b)", "relative_intensity": 0, "raman_active": false, "kinetic_energy": "W 43%, Y 43%"}, {"frequency_cm-1": 152, "symmetry": "Bg", "relative_intensity": null, "raman_active": true, "kinetic_energy": "Y 27%, Sc 25%, N 25%"}, {"frequency_cm-1": 153, "symmetry": "Ag", "relative_intensity": null, "raman_active": true, "kinetic_energy": "W 63%, Y 29%"}, {"frequency_cm-1": 163, "symmetry": "Bg", "relative_intensity": null, "raman_active": true, "kinetic_energy": "W 40%, Y 33%, Sc 18%"}, {"frequency_cm-1": 167, "symmetry": "Bu (⊥ b)", "relative_intensity": 1, "raman_active": false, "kinetic_energy": "Y 46%, N 26%, W 17%"}, {"frequency_cm-1": 172, "symmetry": "Ag", "relative_intensity": null, "raman_active": true, "kinetic_energy": "Y 42%, N 29%, W 18%"}, {"frequency_cm-1": 190, "symmetry": "Au (∥ b)", "relative_intensity": 2, "raman_active": false, "kinetic_energy": "W 70%"}, {"frequency_cm-1": 191, "symmetry": "Bg", "relative_intensity": null, "raman_active": true, "kinetic_energy": "Y 42%, W 39%"}, {"frequency_cm-1": 194, "symmetry": "Au (∥ b)", "relative_intensity": 2, "raman_active": false, "kinetic_energy": "W 57%, Y 32%"}, {"frequency_cm-1": 222, "symmetry": "Bg", "relative_intensity": null, "raman_active": true, "kinetic_energy": "N 35%, Y 35%, Sc 25%"}, {"frequency_cm-1": 229, "symmetry": "Bu (⊥ b)", "relative_intensity": 5, "raman_active": false, "kinetic_energy": "N 55%, Y 23%"}, {"frequency_cm-1": 234, "symmetry": "Ag", "relative_intensity": null, "raman_active": true, "kinetic_energy": "N 51%, Y 21%"}, {"frequency_cm-1": 234, "symmetry": "Bu (⊥ b)", "relative_intensity": 4, "raman_active": false, "kinetic_energy": "Sc 60%, Y 16%, N 16%"}, {"frequency_cm-1": 240, "symmetry": "Ag", "relative_intensity": null, "raman_active": true, "kinetic_energy": "Sc 54%, N 36%"}, {"frequency_cm-1": 256, "symmetry": "Au (∥ b)", "relative_intensity": 1, "raman_active": false, "kinetic_energy": "Sc 74%"}, {"frequency_cm-1": 271, "symmetry": "Bg", "relative_intensity": null, "raman_active": true, "kinetic_energy": "Sc 45%, N 21%, W 17%"}, {"frequency_cm-1": 281, "symmetry": "Bu (⊥ b)", "relative_intensity": 16, "raman_active": false, "kinetic_energy": "N 79%, Sc 17%"}, {"frequency_cm-1": 284, "symmetry": "Au (∥ b)", "relative_intensity": 2, "raman_active": false, "kinetic_energy": "N 86%"}, {"frequency_cm-1": 287, "symmetry": "Bg", "relative_intensity": null, "raman_active": true, "kinetic_energy": "Sc 51%, N 37%"}, {"frequency_cm-1": 303, "symmetry": "Bu (⊥ b)", "relative_intensity": 4, "raman_active": false, "kinetic_energy": "Sc 64%, N 21%"}, {"frequency_cm-1": 326, "symmetry": "Bg", "relative_intensity": null, "raman_active": true, "kinetic_energy": "N 78%"}, {"frequency_cm-1": 329, "symmetry": "Ag", "relative_intensity": null, "raman_active": true, "kinetic_energy": "N 88%"}, {"frequency_cm-1": 348, "symmetry": "Bg", "relative_intensity": null, "raman_active": true, "kinetic_energy": "N 95%"}, {"frequency_cm-1": 361, "symmetry": "Au (∥ b)", "relative_intensity": 3, "raman_active": false, "kinetic_energy": "N 96%"}, {"frequency_cm-1": 368, "symmetry": "Bu (⊥ b)", "relative_intensity": 12, "raman_active": false, "kinetic_energy": "N 92%"}, {"frequency_cm-1": 377, "symmetry": "Au (∥ b)", "relative_intensity": 0, "raman_active": false, "kinetic_energy": "N 95%"}, {"frequency_cm-1": 392, "symmetry": "Ag", "relative_intensity": null, "raman_active": true, "kinetic_energy": "N 96%"}, {"frequency_cm-1": 393, "symmetry": "Bu (⊥ b)", "relative_intensity": 6, "raman_active": false, "kinetic_energy": "N 86%"}, {"frequency_cm-1": 412, "symmetry": "Ag", "relative_intensity": null, "raman_active": true, "kinetic_energy": "N 94%"}, {"frequency_cm-1": 413, "symmetry": "Bg", "relative_intensity": null, "raman_active": true, "kinetic_energy": "N 96%"}, {"frequency_cm-1": 414, "symmetry": "Bu (⊥ b)", "relative_intensity": 5, "raman_active": false, "kinetic_energy": "N 94%"}, {"frequency_cm-1": 419, "symmetry": "Au (∥ b)", "relative_intensity": 14, "raman_active": false, "kinetic_energy": "N 91%"}, {"frequency_cm-1": 447, "symmetry": "Bg", "relative_intensity": null, "raman_active": true, "kinetic_energy": "N 93%"}, {"frequency_cm-1": 459, "symmetry": "Au (∥ b)", "relative_intensity": 0, "raman_active": false, "kinetic_energy": "N 91%"}, {"frequency_cm-1": 472, "symmetry": "Ag", "relative_intensity": null, "raman_active": true, "kinetic_energy": "N 94%"}, {"frequency_cm-1": 497, "symmetry": "Bg", "relative_intensity": null, "raman_active": true, "kinetic_energy": "N 82%, W 17%"}, {"frequency_cm-1": 504, "symmetry": "Bu (⊥ b)", "relative_intensity": 10, "raman_active": false, "kinetic_energy": "N 87%"}, {"frequency_cm-1": 564, "symmetry": "Au (∥ b)", "relative_intensity": 0, "raman_active": false, "kinetic_energy": "N 91%"}, {"frequency_cm-1": 575, "symmetry": "Ag", "relative_intensity": null, "raman_active": true, "kinetic_energy": "N 91%"}, {"frequency_cm-1": 730, "symmetry": "Bu (⊥ b)", "relative_intensity": 100, "raman_active": false, "kinetic_energy": "N 91%", "motion": "stretches W–N"}, {"frequency_cm-1": 742, "symmetry": "Bg", "relative_intensity": null, "raman_active": true, "kinetic_energy": "N 92%", "motion": "stretches W–N"}, {"frequency_cm-1": 772, "symmetry": "Ag", "relative_intensity": null, "raman_active": true, "kinetic_energy": "N 92%", "motion": "stretches W–N"}, {"frequency_cm-1": 777, "symmetry": "Au (∥ b)", "relative_intensity": 26, "raman_active": false, "kinetic_energy": "N 93%", "motion": "stretches W–N"}, {"frequency_cm-1": 784, "symmetry": "Bu (⊥ b)", "relative_intensity": 99, "raman_active": false, "kinetic_energy": "N 95%", "motion": "stretches W–N"}, {"frequency_cm-1": 790, "symmetry": "Ag", "relative_intensity": null, "raman_active": true, "kinetic_energy": "N 95%", "motion": "stretches W–N"}, {"frequency_cm-1": 872, "symmetry": "Bg", "relative_intensity": null, "raman_active": true, "kinetic_energy": "N 91%", "motion": "stretches W–N"}, {"frequency_cm-1": 915, "symmetry": "Au (∥ b)", "relative_intensity": 36, "raman_active": false, "kinetic_energy": "N 94%", "motion": "stretches W–N"}, {"frequency_cm-1": 994, "symmetry": "Bu (⊥ b)", "relative_intensity": 3, "raman_active": false, "kinetic_energy": "N 96%", "motion": "stretches W–N"}, {"frequency_cm-1": 1003, "symmetry": "Ag", "relative_intensity": null, "raman_active": true, "kinetic_energy": "N 97%", "motion": "stretches W–N"}, {"frequency_cm-1": 1051, "symmetry": "Au (∥ b)", "relative_intensity": 1, "raman_active": false, "kinetic_energy": "N 99%", "motion": "stretches W–N"}, {"frequency_cm-1": 1052, "symmetry": "Bg", "relative_intensity": null, "raman_active": true, "kinetic_energy": "N 99%", "motion": "stretches W–N"}]}, "ground_state": {"method": "r²SCAN", "program": "dft", "energy_above_hull_meV_per_atom": 35, "magnetic_order": "none"}, "notes_on_the_results": {"notes": ["The second strongest line, at 784 cm⁻¹, is 99% as strong as the strongest, so a small error could make them change places.", "The Born charges, as means over directions and each element's atoms, are 4.62 for Y, 3.81 for Sc, 4.72 for W and −2.98 for N. A line's dipole needn't follow from the mean Born charges, since their principal values run from 2.77 to 4.83 for Sc, from 3.17 to 6.13 for W and from −6.48 to −0.67 for N."]}, "run_times": {"this_property": ["r²SCAN DFPT Γ-point phonons, permittivity and Born charges with their ground state (20 atoms, 60 k-points, further k-points of its own for the field's response): 78 s on 16 vCPUs (Intel Xeon)."]}}